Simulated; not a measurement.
{"formula": "Sc2Pd6Pt", "space_group": "Fmmm", "property": "optical response and colour of a metal", "method": {"name": "r²SCAN", "program": "dft", "known_error": "In our tests on 21 metals, its reflectance near 633 nm missed the measured one by 4 percentage points in the median, but by 19 to 28 in copper, TiN and AuAl₂, and in an earlier test by 38 in VN."}, "notes": ["The spectrum is that of independent particles, without local fields or spin–orbit coupling. The free electrons' damping isn't calculated, but taken as 0.1 eV. The transitions between bands are smeared by 0.1 eV, and their lifetimes, which would smooth peaks and dips, are left out.", "A reflectance is a flat surface's at normal incidence, and the colour is that of its mirror reflection in daylight. They and ε are means over polarisations. The film is free-standing and has that mean ε, and the sunlight is AM1.5G. The sphere is far smaller than the wavelength, and a value for a range is a mean over photon energy.", "The lowest plasmon is taken as the first energy at which ε₁ rises through zero with an ε₂ under 2, or under 5 if that zero is sharp. The strongest peak of energy loss can lie far higher. Over 8 eV ε₁ often grazes zero, so the plasmon can be many eV wide, and another zero could have counted. Its energy hasn't been tested against measurement."], "structure": {"cell": {"a": 4.041, "b": 11.519, "c": 12.24}, "sites": [["Sc", "8i", 0, 0, 0.3505], ["Pd", "8h", 0, 0.3291, 0], ["Pd", "16m", 0, 0.1626, 0.1704], ["Pt", "4a", 0, 0, 0]], "relaxed_in": "r²SCAN", "starting_structure": "a calculated one from the Alexandria database"}, "values": {"unscreened_plasma_energy_of_free_electrons_eV": 4.54, "least_unscreened_plasma_energy_over_polarisations_eV": 4.15, "polarisation_of_plasmon_and_onset": "along c", "lowest_plasmon_eV": 8.82, "interband_onset_eV": null, "reflectance_percent": {"450 nm": 53, "550 nm": 57, "633 nm": 55, "650 nm": 55}, "permittivity_at_633_nm": {"ε1": 3.5, "ε2": 24}, "interband_ε2": {"0.5 eV": 43, "0.75 eV": 36, "1 eV": 22, "1.25 eV": 18, "1.5 eV": 24, "2 eV": 24, "3 eV": 16, "5 eV": 7.8}, "colour_CIELAB": {"L*": 80, "a*": -2, "b*": 2, "C*": 3}, "sunlight_absorbed_by_an_opaque_piece_percent": 42, "daylight_through_a_10_nm_film_percent": 19, "width_of_hyperbolic_range_eV": 0.0, "absorption_of_a_small_sphere_in_water_um2_per_um3": {"400 to 700 nm": 13, "700 to 1350 nm": 5.7}, "mean_interband_ε2_from_800_to_2500_nm": 27}, "ground_state": {"method": "r²SCAN", "program": "dft", "energy_above_hull_meV_per_atom": 78, "magnetic_order": "none"}, "notes_on_the_results": {"notes": ["The free electrons' plasma energy is 4.54 eV (4.5 along a, 4.2 along b and 5.0 along c). The plasmon is given for light polarised along c, where the crystal conducts best. That polarisation's ε₁ first rises through zero at 1.26 eV, but with an ε₂ of 19 that is too damped to count as a plasmon. The lowest zero that is sharp, or has little loss, is the plasmon at 8.82 eV.", "Up to 8 eV, the mean ε₂ of the transitions between bands has a local peak of 24 at 1.7 eV. For light polarised along c, the ε₂ of the transitions between bands is already over 1 at 0.3 eV, the lowest energy that is looked at, so no onset is given. A clear window, in which it stays under 1 just above the plasmon, is looked for only where the plasmon lies under 5 eV.", "At 633 nm, depending on the polarisation, it reflects 57% along a, 56% along b and 51% along c, a contrast of 6 points.", "Between 0.5 and 5 eV, a small sphere of it in water absorbs with its most prominent peak at 1.19 eV, where its cross-section for each volume is 6.5 μm² per μm³ and ε is −3.2 + 19i for the polarisation that absorbs most. By 5 eV that cross-section has risen further, to 67. The sphere's plasmon needs ε₁ near −3.5 and a small ε₂.", "From 2.08 eV to 2.93 eV, ε₁ is negative for one polarisation and positive for another, and that is the widest of several such stretches. But to count as hyperbolic it has to be larger in size than ε₂ in both, and no such range is 0.05 eV wide. Within that stretch it comes nearest at 2.19 eV, where ε is −4.2 + 26i along a, 1.6 + 22i along b and 4.5 + 25i along c."]}, "run_times": {"this_property": ["r²SCAN single point with independent-particle optics (9 atoms, 648 k-points, 165 bands, k·p interpolation between the k-points): 2.2 min on 4 vCPUs (AMD EPYC)."]}}